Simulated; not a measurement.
{"formula": "ZnSiSb2", "space_group": "I-42d", "property": "self-trapping of a carrier as a small polaron", "of": {"carrier": "electron"}, "method": {"name": "r²SCAN+rVV10 supercell at one k-point, searched from several distortions in PBEsol, with the carrier's self-interaction avoided by taking its energy from an orbital of the distorted, neutral cell and its forces from a run with a twentieth of it", "program": "VASP 6.6.1, with our DFT code for the permittivities", "known_error": "In 34 cases in oxides and halides, of which only three were free holes, it agreed with measurement on whether a carrier traps itself."}, "notes": ["A starting distortion around a single atom was calculated for Si and Zn, and for no other element.", "The values leave out spin–orbit coupling.", "The remaining notes are on the crystal's structure and ground state.", "Without spin–orbit coupling, a narrow gap in r²SCAN+rVV10 of a compound of Sb, Te, Hg or Tl can be too wide as well as too narrow.", "With spin–orbit coupling a gap in r²SCAN+rVV10 is usually too narrow, so it needn't be nearer the real one than the gap without."], "values": {"trapping_energy_eV": 0.0}, "structure": {"cell": {"a": 6.038, "c": 11.898}, "sites": [["Zn", "4a", 0, 0, 0], ["Si", "4b", 0, 0, 0.5], ["Sb", "8d", 0.2541, 0.25, 0.125]], "relaxed_in": "r²SCAN+rVV10", "starting_structure": "a calculated one from the Alexandria database"}, "ground_state": {"method": "r²SCAN+rVV10", "program": "our DFT code", "energy_above_hull_meV_per_atom": 40, "magnetic_order": "none"}, "notes_on_the_results": {"notes": ["The supercell has 48 atoms, and its images lie 11.2 Å apart. In that cell, at one mean-value k-point, away from Γ, VASP relaxed three starting distortions with PBEsol, in which none bound the electron, and then the likeliest of them with r²SCAN+rVV10. In r²SCAN+rVV10, at that k-point, the undistorted cell's lowest empty orbital is 51% on Sb, 35% on Si and 14% on Zn, counting only what lies within spheres about the atoms, which would miss much of it if it is s-like.", "No self-trapped electron was found. From the likeliest starting structure it spread too far to count as localised in both functionals, even when the forces that it exerts on the atoms were artificially increased. So the trapping energy is given as 0. A large polaron, wider than the cell, isn't ruled out."]}, "run_times": {"this_property": ["Our DFT code, r²SCAN single point, 2 runs (8 atoms): 7 s (75 k-points) and 12 s (200 k-points) on 4 vCPUs (AMD EPYC).", "Our DFT code, r²SCAN single point with band energies, 2 runs (8 atoms, 5×5×5 k-mesh): 12 s (bands at 24 k-points) and 17 s (bands at 70 k-points) on 4 vCPUs (AMD EPYC).", "Our DFT code, r²SCAN DFPT Γ-point phonons, permittivity and Born charges with their ground state (8 atoms, 5×5×5 k-mesh, 9×9×9 k-mesh for the density and further k-points of its own for the field's response): 2.8 min on 16 vCPUs (Intel Xeon)."]}}